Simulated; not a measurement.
{"formula": "KAsOF4", "space_group": "P2_1/c", "property": "Bader charges", "method": {"name": "r²SCAN, with Bader's analysis of the density", "program": "our DFT code", "known_error": "In our tests on over 100 crystals, our DFT code's and VASP's mean charges of an element differed by 0.01 e in the median, and by about 0.3 e at most, in perchlorates, where our DFT code's match a calculation with all the electrons."}, "notes": ["A Bader charge is not an oxidation state: in a salt it's usually smaller, and in an alloy it also counts how the atoms share the space.", "Our own script averages the atoms' charges, and gives any maximum of the density on a bond between two like atoms of a non-metal or metalloid to those atoms.", "The remaining notes are on the crystal's structure and ground state.", "The gap of a halide in r²SCAN is typically 25 to 35% too narrow, by our tests."], "values": {"mean_charges_e": {"K": 0.93, "As": 3.11, "O": -1.17, "F": -0.71}, "mean_basin_volumes_Å3": {"K": 19.3, "As": 5.4, "O": 14.6, "F": 15.0}}, "structure": {"cell": {"a": 5.148, "b": 5.732, "c": 14.287, "beta": 109.79}, "sites": [["K", "4e", 0.1566, 0.1315, 0.1504], ["As", "4e", 0.4808, 0.1207, 0.418], ["O", "4e", 0.3111, 0.1112, 0.5088], ["F", "4e", 0.2455, 0.5789, 0.8367], ["F", "4e", 0.2845, 0.6585, 0.52], ["F", "4e", 0.2681, 0.157, 0.8481], ["F", "4e", 0.3426, 0.6116, 0.1684]], "relaxed_in": "r²SCAN", "starting_structure": "a measured one from the Crystallography Open Database"}, "ground_state": {"method": "r²SCAN", "program": "our DFT code", "energy_above_hull_meV_per_atom": 0, "magnetic_order": "none"}, "run_times": {"this_property": ["Our DFT code, r²SCAN single point with Bader charges (28 atoms, 100 k-points): 25 s on 16 vCPUs (AMD EPYC)."]}}